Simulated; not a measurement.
{"material": "R-3m Bi₄Se₃(0001) on P-6m2 NbN(10-11)", "family": "joints between two conductors", "design": {"substrate": "NbN P-6m2", "film": "Bi4Se3", "fit": 1}, "method": "One abrupt interface between two stoichiometric slabs in vacuum, at 0 K, with the film strained to the substrate. Indices are on the axes of each space group's standard setting. Each crystal was relaxed beforehand in r²SCAN+rVV10 in VASP. The learned potential PET-MAD ranked its faces and endings, and with D3 chose the arrangement, and but for magnetic metals and some other magnets set the film's thinning and inner displacements and each slab's far face, which DFT holds as they are. r²SCAN+rVV10 in our DFT code (PAW, 480 eV, dipole correction) relaxed up to 6 Å on each side of the interface, and the same atoms of each slab alone, for up to three pairs of endings. The values are those of the pair with the highest work of separation less the cost of its two cuts, which is the potential's less what the bare slabs gain in DFT.", "check_against_measurements": {"summary": "The works were compared with published values for 30 pairs. The 6 pairs of solid elements, whose values rest on estimated surface energies, were 0.27 J/m² off (root mean square), but the 24 of a metal on a carbide, nitride or boride, mostly measured as liquid drops and then raised by 28% (the median by which the solid metals' calculated surface energies exceed their liquids' measured surface tensions), were 1.3 J/m² too high on average, and their differences hardly beat predicting none (1.15 against 1.26 J/m²). The work functions of 41 faces, nearly all of elements, were 0.31 eV off, and 0.11 eV too low on average. Works between other compounds, and the distance, are unchecked. About a fifth of the library was added after this comparison: most of its magnets, ordered alloys and semimetals, every crystal of over 24 atoms, and those with Pr, Nd or a noble gas.", "properties": {"work of separation": {"bar": "missed, with an error in a change of 1.18 J/m², against a bar of 0.45 and 1.44 for predicting no change", "least_change_taken_as_resolved": "1.45 J/m²"}, "contact potential": {"bar": "missed, with an error in a change of 0.41 eV, against a bar of 0.30 and 0.82 for predicting no change", "least_change_taken_as_resolved": "0.45 eV"}}}, "warnings": ["Nothing tests how far the two crystals would react in time, or whether this interface could be grown. Other faces, endings or oxygen contents can give very different values."], "caution": "Some of these results are doubtful; see the notes after them.", "substrate": {"formula": "NbN", "space_group": "P-6m2", "lattice_lengths_A": [2.948, 2.948, 2.873], "face": "(10-11)", "cells_in_the_ending": 1, "outer_planes_before_relaxing": "Nb, N at 0.3 Å, Nb at 1.9 Å, N at 2.2 Å", "on_the_relaxed_bare_face": "each element's outermost atom lies at a depth of 0.0 Å for Nb and 0.3 Å for N", "bare_work_function_eV": 3.65}, "film": {"formula": "Bi4Se3", "space_group": "R-3m", "lattice_lengths_A": [4.275, 4.275, 40.73], "face": "(0001)", "cells_in_the_ending": 1, "outer_planes_before_relaxing": "Se, Bi at 1.5 Å", "on_the_relaxed_bare_face": "each element's outermost atom lies at a depth of 0.0 Å for Se and 1.4 Å for Bi", "note": "The lattice lengths are the unstrained crystal's, and the bare levels the strained film's.", "bare_work_function_eV": 5.42}, "fit": "4 cells of Bi₄Se₃(0001) on 6 of NbN(10-11), with [10-10] along [10-1-2], in 68.0 Å² and 112 atoms; the film is strained by +3.8% and +3.5% in the plane and −5.8% along its normal", "values": {"work_of_separation_J_per_m2": 2.68, "shortest_distance_across_A": 2.6, "contact_potential_eV": 1.77}, "standard_errors": {"contact_potential_eV": 0.14}, "definitions": {"work_of_separation_J_per_m2": "The energy to part the interface into two relaxed slabs, with the film still strained.", "shortest_distance_across_A": "The shortest distance between an atom of the substrate and one of the film.", "contact_potential_eV": "The film's work function less the substrate's, on the bare faces that join.", "standard_errors": "Rough allowances for tied endings, a field in a slab, charge in r²SCAN's bands or a semimetal's gap on the k-mesh. They aren't statistical, and leave out the method's own error."}, "search": ["the learned potential PET-MAD, with D3's dispersion, relaxed 32 placings of 2 pairs of endings, and has a work of separation of 2.61 J/m² for this one", "NbN ends, before relaxing and in one cell of its face, in Nb, N at 0.3 Å, Nb at 1.9 Å, N at 2.2 Å", "Bi₄Se₃ ends, before relaxing and in one cell of its face, in Se, Bi at 1.5 Å"], "other_endings": ["in the same DFT with Bi₄Se₃ ending in Bi, Bi at 1.7 Å, which ranks 0.77 J/m² behind: contact potential +0.97 eV and work of separation 1.91 J/m², with a bare work function of 4.62 eV for Bi₄Se₃ and Bi–Nb nearest across (its joined cell's furthest atom, of Bi, moved 1.46 Å; less sure, for a rearranged joined cell and a slab that may have changed form)"], "bonding": "shortest distance across 2.60 Å (Se–Nb, the film's atom first); contacts within 1.17 times their covalent radii and 0.7 Å of both atoms' shortest: Se–Nb 11.8 per nm² at 2.60–2.75 Å, Bi–Nb 8.8 per nm² at 3.06–3.31 Å", "structure": {"cell_A": [[0.0, 7.687, 0.0], [-8.844, 0.0, 0.0], [0.0, 0.0, 38.4]], "symbols": "N Nb N Nb N Nb N Nb N Nb N Nb N Nb N Nb N Nb N Nb N Nb N Nb N Nb N Nb N Nb N Nb N Nb N Nb N Nb N Nb N Nb N Nb N Nb N Nb N Nb N Nb N Nb N Nb N Nb N Nb N Nb N Nb N Nb N Nb N Nb N Nb N Nb N Nb N Nb N Nb N Nb N Nb Bi Bi Se Bi Se Bi Se Bi Bi Se Bi Se Bi Se Bi Bi Se Bi Se Bi Se Bi Bi Se Bi Se Bi Se", "substrate_atoms": 84, "positions_from_the_learned_potential_A": [[-4.42, 6.73, 6.96], [-5.89, 5.25, 7.2], [-4.42, 4.69, 8.78], [-4.42, 6.88, 9.08], [-5.9, 6.38, 10.7], [-4.42, 4.75, 11.01], [-5.9, 4.24, 12.6], [-5.9, 6.44, 12.92], [-4.43, 5.94, 14.51], [-5.9, 4.3, 14.83], [-5.9, 7.64, 16.44], [-4.43, 5.99, 16.77], [-5.9, 5.5, 18.28], [-7.41, 3.87, 18.63], [-2.95, 2.88, 6.96], [-4.42, 1.41, 7.2], [-2.95, 0.85, 8.78], [-2.95, 3.04, 9.08], [-4.42, 2.54, 10.7], [-2.95, 0.9, 11.01], [-4.42, 0.39, 12.6], [-4.42, 2.6, 12.92], [-2.95, 2.1, 14.51], [-4.42, 0.45, 14.83], [-4.43, 3.8, 16.44], [-2.96, 2.16, 16.76], [-4.42, 1.66, 18.27], [-5.9, 7.68, 18.71], [-1.47, 6.73, 6.96], [-2.94, 5.25, 7.2], [-1.47, 4.69, 8.78], [-1.47, 6.88, 9.08], [-2.95, 6.38, 10.7], [-1.47, 4.75, 11.01], [-2.95, 4.24, 12.6], [-2.95, 6.44, 12.92], [-1.48, 5.94, 14.5], [-2.95, 4.3, 14.82], [-2.96, 7.65, 16.43], [-1.47, 6.01, 16.74], [-2.94, 5.52, 18.25], [-4.42, 3.84, 18.71], [-8.84, 2.88, 6.96], [-1.47, 1.41, 7.2], [-8.84, 0.85, 8.78], [-8.84, 3.04, 9.08], [-1.47, 2.54, 10.7], [-8.84, 0.9, 11.01], [-1.47, 0.39, 12.6], [-1.47, 2.6, 12.92], [-0.0, 2.1, 14.5], [-1.48, 0.46, 14.82], [-1.48, 3.81, 16.42], [-0.0, 2.16, 16.74], [-1.48, 1.67, 18.21], [-2.91, 0.03, 18.63], [-7.37, 6.73, 6.96], [-8.84, 5.25, 7.2], [-7.37, 4.69, 8.78], [-7.37, 6.88, 9.08], [-8.84, 6.38, 10.7], [-7.37, 4.75, 11.01], [-0.0, 4.24, 12.6], [-8.84, 6.44, 12.92], [-7.37, 5.94, 14.51], [-8.84, 4.3, 14.82], [-8.84, 7.65, 16.42], [-7.36, 6.0, 16.76], [-8.84, 5.51, 18.21], [-1.45, 3.91, 18.65], [-5.9, 2.88, 6.96], [-7.36, 1.41, 7.2], [-5.9, 0.85, 8.78], [-5.89, 3.04, 9.08], [-7.37, 2.54, 10.7], [-5.9, 0.9, 11.01], [-7.37, 0.39, 12.6], [-7.37, 2.6, 12.92], [-5.9, 2.09, 14.51], [-7.37, 0.45, 14.82], [-7.37, 3.8, 16.43], [-5.89, 2.15, 16.77], [-7.38, 1.68, 18.25], [-0.03, 0.06, 18.65], [-1.84, 2.85, 31.44], [-6.26, 0.29, 29.78], [-8.48, 1.57, 27.36], [-1.84, 2.86, 25.94], [-8.3, 4.28, 24.12], [-0.14, 2.47, 20.93], [-2.86, 3.35, 20.77], [-6.26, 2.85, 31.44], [-1.84, 0.29, 29.78], [-4.05, 1.57, 27.36], [-6.27, 2.86, 25.94], [-4.12, 4.09, 24.24], [-4.11, 1.47, 22.68], [-6.07, 3.16, 20.75], [-4.05, 6.69, 31.44], [-8.47, 4.13, 29.78], [-1.84, 5.41, 27.36], [-4.05, 6.7, 25.94], [-2.02, 0.43, 24.12], [-1.34, 6.32, 20.93], [-4.25, 7.02, 20.75], [-8.47, 6.69, 31.44], [-4.05, 4.13, 29.78], [-6.26, 5.41, 27.36], [-8.48, 6.7, 25.94], [-6.18, 0.25, 24.23], [-6.2, 5.3, 22.67], [-7.45, 7.19, 20.78]], "relaxed_positions_A": [[-4.42, 6.73, 6.96], [-5.89, 5.25, 7.2], [-4.42, 4.69, 8.78], [-4.42, 6.88, 9.08], [-5.9, 6.38, 10.7], [-4.42, 4.75, 11.01], [-5.9, 4.24, 12.6], [-5.9, 6.44, 12.92], [-4.42, 5.93, 14.51], [-5.9, 4.29, 14.82], [-5.89, 7.64, 16.44], [-4.43, 5.98, 16.75], [-5.9, 5.5, 18.25], [-7.43, 3.83, 18.63], [-2.95, 2.88, 6.96], [-4.42, 1.41, 7.2], [-2.95, 0.85, 8.78], [-2.95, 3.04, 9.08], [-4.42, 2.54, 10.7], [-2.95, 0.9, 11.01], [-4.42, 0.39, 12.6], [-4.42, 2.6, 12.92], [-2.95, 2.09, 14.51], [-4.42, 0.44, 14.82], [-4.42, 3.79, 16.44], [-2.95, 2.15, 16.74], [-4.42, 1.65, 18.25], [-5.88, 7.66, 18.68], [-1.47, 6.73, 6.96], [-2.94, 5.25, 7.2], [-1.47, 4.69, 8.78], [-1.47, 6.88, 9.08], [-2.95, 6.38, 10.7], [-1.47, 4.75, 11.01], [-2.95, 4.24, 12.6], [-2.95, 6.44, 12.92], [-1.48, 5.93, 14.5], [-2.95, 4.29, 14.82], [-2.95, 7.64, 16.43], [-1.47, 5.99, 16.72], [-2.94, 5.51, 18.2], [-4.43, 3.82, 18.68], [-8.84, 2.88, 6.96], [-1.47, 1.41, 7.2], [-8.84, 0.85, 8.78], [-8.84, 3.04, 9.08], [-1.47, 2.54, 10.7], [-8.84, 0.9, 11.01], [-1.47, 0.39, 12.6], [-1.47, 2.6, 12.92], [0.0, 2.09, 14.5], [-1.47, 0.45, 14.81], [-1.48, 3.79, 16.41], [-0.0, 2.15, 16.72], [-1.48, 1.66, 18.19], [-2.89, -0.01, 18.62], [-7.37, 6.73, 6.96], [-8.84, 5.25, 7.2], [-7.37, 4.69, 8.78], [-7.37, 6.88, 9.08], [-8.84, 6.38, 10.7], [-7.37, 4.75, 11.01], [0.0, 4.24, 12.6], [-8.84, 6.44, 12.92], [-7.37, 5.93, 14.51], [-8.84, 4.29, 14.81], [-8.84, 7.64, 16.41], [-7.36, 5.99, 16.74], [-8.84, 5.5, 18.19], [-1.44, 3.88, 18.64], [-5.9, 2.88, 6.96], [-7.36, 1.41, 7.2], [-5.9, 0.85, 8.78], [-5.89, 3.04, 9.08], [-7.37, 2.54, 10.7], [-5.9, 0.9, 11.01], [-7.37, 0.39, 12.6], [-7.37, 2.6, 12.92], [-5.89, 2.09, 14.51], [-7.37, 0.45, 14.82], [-7.37, 3.8, 16.43], [-5.89, 2.14, 16.75], [-7.38, 1.66, 18.2], [-0.04, 0.04, 18.64], [-1.84, 2.88, 31.49], [-6.26, 0.33, 29.83], [-8.48, 1.61, 27.41], [-1.84, 2.89, 25.99], [-8.31, 4.29, 24.12], [-0.17, 2.35, 20.98], [-2.88, 3.44, 20.8], [-6.26, 2.88, 31.49], [-1.84, 0.33, 29.83], [-4.05, 1.61, 27.41], [-6.27, 2.89, 25.99], [-4.11, 4.12, 24.24], [-4.09, 1.54, 22.74], [-6.1, 3.22, 20.78], [-4.05, 6.73, 31.49], [-8.47, 4.17, 29.83], [-1.84, 5.45, 27.41], [-4.06, 6.74, 25.99], [-2.01, 0.45, 24.12], [-1.31, 6.22, 20.98], [-4.21, 7.06, 20.78], [-8.47, 6.73, 31.49], [-4.05, 4.17, 29.83], [-6.26, 5.45, 27.41], [-8.48, 6.74, 25.99], [-6.21, 0.28, 24.24], [-6.23, 5.38, 22.74], [-7.44, 7.28, 20.8]], "largest_force_eV_per_A": 0.034}, "notes_on_the_results": {"warnings": ["Bi₄Se₃ has few states at its Fermi level, which its faces, strain or doping can therefore move, and it's calculated without spin–orbit coupling. On this k-mesh its slab shows a gap of 0.28 eV, within which that level is unsure, and the standard errors allow half of it.", "The joined cell has rearranged, moving an atom of Bi in Bi₄Se₃ by 1.7 Å, and another search could end elsewhere."]}, "run_times": ["structure search with the learned potential PET-MAD and D3 (112 atoms): 235 s on 16 vCPUs (AMD EPYC).", "r²SCAN+rVV10 relaxation of a slab in our DFT code, 5 runs (28 to 112 atoms): 25 to 201 s each on 16 vCPUs (Intel Xeon).", "r²SCAN+rVV10 single point of a slab in our DFT code, 2 runs (112 atoms): 328 to 1,009 s each on 60 vCPUs (Intel Xeon).", "r²SCAN+rVV10 single point of a slab in our DFT code, 3 runs (28 to 84 atoms): 98 to 512 s each on 16 vCPUs (Intel Xeon)."]}